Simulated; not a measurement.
{"formula": "CsClO4", "space_group": "F-43m", "property": "Bader charges", "method": {"name": "r²SCAN, with Bader's analysis of the density", "program": "our DFT code", "known_error": "In our tests on over 100 crystals, our DFT code's and VASP's mean charges of an element differed by 0.01 e in the median, and by about 0.3 e at most, in perchlorates, where our DFT code's match a calculation with all the electrons."}, "notes": ["A Bader charge is not an oxidation state: in a salt it's usually smaller, and in an alloy it also counts how the atoms share the space.", "Our own script averages the atoms' charges, and gives any maximum of the density on a bond between two like atoms of a non-metal or metalloid to those atoms.", "The remaining notes are on the crystal's structure and ground state.", "A real form can lie above another if it is made at high pressure or temperature. DFT can also misrank two forms, as r²SCAN puts rutile above anatase, and hcp Co above bcc.", "The gap in r²SCAN is typically 20 to 30% too narrow, by our tests."], "caution": "The crystal's structure or ground state is in some doubt; see the notes after the results.", "structure": {"cell": {"a": 7.895}, "sites": [["Cs", "4a", 0, 0, 0], ["Cl", "4b", 0.5, 0.5, 0.5], ["O", "16e", 0.3939, 0.3939, 0.3939]], "relaxed_in": "r²SCAN", "starting_structure": "a calculated one from the Materials Project"}, "values": {"mean_charges_e": {"Cs": 0.94, "Cl": 3.28, "O": -1.05}, "mean_basin_volumes_Å3": {"Cs": 36.5, "Cl": 5.6, "O": 17.4}}, "ground_state": {"method": "r²SCAN", "program": "our DFT code", "energy_above_hull_meV_per_atom": 32, "magnetic_order": "none"}, "notes_on_the_results": {"notes": ["The basins leave out 9% of the cell, where the density is under 0.001 electrons per bohr³.", "The remaining notes are on the crystal's structure and ground state.", "Another structure of this formula, one from the Materials Project in space group Pnma, lies 15 meV per atom below the crystal."]}, "run_times": {"this_property": ["Our DFT code, r²SCAN single point with Bader charges (6 atoms, 7×7×7 k-mesh): 7 s on 4 vCPUs (AMD EPYC)."]}}